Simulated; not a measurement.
{"formula": "Mg2CoRhAs2", "space_group": "Ibam", "property": "magnetic moments under pressure", "method": {"name": "r²SCAN, from cells of slightly less and more volume with the shape and atoms relaxed, at 0 K", "program": "dft", "known_error": "In our tests of r²SCAN on three strongly magnetic metals, the net moment's fall with pressure was within 12% of the measured one in two of them, but three times too small in YFe₂, and in 29 crystals whose d ln m/d ln V was 1 or more, another meta-GGA found no magnetic order in half, and typically differed by a factor of two in the rest."}, "notes": ["The remaining notes are on the crystal's structure and ground state.", "r²SCAN puts the magnetic metals Cr, Fe and Co too low in energy beside many of their compounds, so one that has been made can seem unstable, most of all where that element is among its competing phases.", "r²SCAN can give a metal moments that are too large, or that the real one lacks, and can choose the wrong order."], "structure": {"cell": {"a": 5.713, "b": 12.037, "c": 5.66}, "sites": [["Mg", "8j", 0.2393, 0.3439, 0], ["Co", "4a", 0, 0, 0.25], ["Rh", "4b", 0.5, 0, 0.25], ["As", "8j", 0.2246, 0.1205, 0]], "relaxed_in": "r²SCAN", "starting_structure": "a calculated one from the Alexandria database"}, "values": {"log_moment_slope_with_log_volume": 1.52, "hydrostatic_bulk_modulus_GPa": 100}, "ground_state": {"method": "r²SCAN", "program": "dft", "energy_above_hull_meV_per_atom": 102, "magnetic_order": "antiferromagnetic"}, "notes_on_the_results": {"notes": ["With 2% less and more volume (steps of 0.02 in ln V), and the shape and atoms relaxed, in the same magnetic order, the pressure changes by +2.09 and −1.91 GPa, which is a bulk modulus of 100 GPa. Each 1% of volume changes a by 0.41%, b by 0.27% and c by 0.31%.", "The integral of the spin density's size, which is 0.28 μB per atom, changes by −3.12% when squeezed and by +2.94% when stretched, so d ln m/d ln V is 1.52."]}, "run_times": {"this_property": ["r²SCAN relaxation in a fixed cell, 7 runs (24 atoms, 240 k-points, spin-polarised): from 1.8 min (2 steps) to 3.0 min (4 steps) on 16 vCPUs (Intel Xeon), summing to 18 min."]}}